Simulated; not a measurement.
{"formula": "Sc2FePt3Si4", "space_group": "P-4m2", "property": "electric field gradients and quadrupole couplings", "method": {"name": "r²SCAN", "program": "dft", "known_error": "These runs use the DFT code's usual PAW data, as the ground state did."}, "notes": ["The gradients are for atoms at rest. Vzz is the tensor's principal value of largest size. A coupling is the size of eQVzz/h, for the isotope's tabulated quadrupole moment Q (Stone, IAEA, INDC(NDS)-0833, 2021). A site's number counts its element's sites in the structure's order.", "Spin–orbit coupling is left out, which can move the gradients at and beside Pt. In our tests it moved some heavy elements' by next to nothing, and Bi's in Bi₂Se₃ by over half.", "The remaining notes are on the crystal's structure and ground state.", "r²SCAN puts the magnetic metals Cr, Fe and Co too low in energy beside many of their compounds, so one that has been made can seem unstable, most of all where that element is among its competing phases.", "r²SCAN can give a metal moments that are too large, or that the real one lacks, and can choose the wrong order."], "caution": "Some of these results are doubtful; see the notes after them.", "structure": {"cell": {"a": 3.885, "c": 10.462}, "sites": [["Sc", "2g", 0, 0.5, 0.2336], ["Fe", "1a", 0, 0, 0], ["Pt", "1b", 0.5, 0.5, 0], ["Pt", "2g", 0, 0.5, 0.6384], ["Si", "1c", 0.5, 0.5, 0.5], ["Si", "1d", 0, 0, 0.5], ["Si", "2g", 0, 0.5, 0.8641]], "relaxed_in": "r²SCAN", "starting_structure": "a calculated one from the Alexandria database"}, "values": {"sites": {"Sc": {"Vzz_1e21_V_per_m2": 2.04, "asymmetry": 0.13, "isotope": "45Sc", "quadrupole_coupling_size_MHz": 10.8, "highest_NQR_line_MHz": 2.32}, "Fe": {"Vzz_1e21_V_per_m2": -1.16, "asymmetry": 0.38}, "Pt1": {"Vzz_1e21_V_per_m2": 2.61, "asymmetry": 0.7, "Vzz_axis": "at right angles to c"}, "Pt2": {"Vzz_1e21_V_per_m2": -15.7, "asymmetry": 0.13, "Vzz_axis": "along c (towards a neighbouring Si)"}, "Si1": {"Vzz_1e21_V_per_m2": -1.96, "asymmetry": 0.14}, "Si2": {"Vzz_1e21_V_per_m2": -2.11, "asymmetry": 0.01}, "Si3": {"Vzz_1e21_V_per_m2": 1.66, "asymmetry": 0.13}}}, "ground_state": {"method": "r²SCAN", "program": "dft", "energy_above_hull_meV_per_atom": 70, "magnetic_order": "antiferromagnetic"}, "notes_on_the_results": {"notes": ["By Löwdin's projections in the DFT code, Pt1's d orbitals hold 8.96 electrons, and dxy + dx²−y² − (dxz + dyz)/2 − dz² is 0.00, with z along the axis of Vzz; Pt2's d orbitals hold 8.96 electrons, and dxy + dx²−y² − (dxz + dyz)/2 − dz² is +0.03, with z along the axis of Vzz. These counts move charge from anions to cations, so they compare only between sites with like neighbours, and to about 0.03 electron. A positive imbalance makes Vzz more positive, but uneven p orbitals, which aren't counted, often outweigh it.", "The gradient at Pt1 and Pt2 is what is left of large parts that cancel.", "At Sc, Fe, Si1, Si2 and Si3, a coarser mesh of k-points may change the gradient by up to a quarter, or by 0.04 × 10²¹ V/m² where it is small.", "We haven't compared a gradient at Pt1 and Pt2 with measurement, so the known error doesn't cover it.", "The gradients are those of the magnetic state, whose order, uneven filling of the orbitals or slight distortion can give a site a gradient or an asymmetry that the structure's symmetry forbids. Where it makes a site's atoms differ, the largest is given. Vzz runs from −15.7 to −11.5 at Pt2, from +1.53 to +2.04 at Sc and from −1.48 to +1.66 at Si3. An NQR line leaves out the hyperfine field of that order, which would split it.", "The remaining notes are on the crystal's structure and ground state.", "In its magnetic order, a distortion strains the crystal by up to 1.1% and shifts atoms by up to 0.05 Å, which is averaged out in the structure that is given."]}, "run_times": {"this_property": ["r²SCAN single point with electric field gradients (20 atoms, 576 k-points, spin-polarised): 4.2 min on 16 vCPUs (Intel Xeon).", "r²SCAN single point with electric field gradients on a coarser k-mesh as a check (20 atoms, 300 k-points, spin-polarised): 1.8 min on 16 vCPUs (Intel Xeon).", "r²SCAN single point (20 atoms, 300 k-points, spin-polarised): 1.8 min on 16 vCPUs (AMD EPYC).", "Together these used 2.1 vCPU-hours."]}}